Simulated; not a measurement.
{"formula": "YAu", "space_group": "Cmcm", "property": "plasma frequency and Fermi velocity", "method": {"name": "r²SCAN", "program": "The DFT code and BoltzTraP2 26.3.1", "known_error": "In our tests on 28 metals, its plasma frequencies missed the measured ones by 13% in the median and were mostly too high, most of all in the magnets Fe and FeSn, at 1.7 and 2.6 times the measured."}, "notes": ["BoltzTraP2 interpolated the bands from 914 irreducible k-points. The sums over the Fermi surface are at 300 K, without spin–orbit coupling. The plasma frequency is Drude's, unscreened. All electrons are taken to have one mean free path λ, which isn't calculated. Correlations that make electrons heavier are left out."], "structure": {"cell": {"a": 3.743, "b": 10.964, "c": 4.638}, "sites": [["Y", "4c", 0, 0.1383, 0.25], ["Au", "4c", 0, 0.4125, 0.25]], "relaxed_in": "r²SCAN", "starting_structure": "a calculated one from the Materials Project"}, "values": {"plasma_frequency_eV": 3.79, "rms_fermi_velocity_1e5_m_per_s": 4.36, "resistivity_times_mean_free_path_1e-16_ohm_m2": 15.9, "lowest_plasma_frequency_eV": 3.45, "highest_plasma_frequency_eV": 4.12, "resistivity_times_mean_free_path_along_best_axis_1e-16_ohm_m2": 13.9, "resistivity_times_mean_free_path_along_worst_axis_1e-16_ohm_m2": 18.1}, "ground_state": {"method": "r²SCAN", "program": "dft", "energy_above_hull_meV_per_atom": 0, "magnetic_order": "none"}, "notes_on_the_results": {"notes": ["The plasma frequency is 4.12 eV along a, 3.78 along c and 3.45 along b, with a root mean square of 3.79.", "The resistivity times λ is 13.9 × 10⁻¹⁶ Ω m² along a, 16.2 along c and 18.1 along b, with a harmonic mean of 15.9."]}, "run_times": {"this_property": ["r²SCAN single point with band energies, 4 runs (4 atoms, 480 k-points): from 10 s (bands at 362 k-points) to 17 s (bands at 320 k-points) on 4 vCPUs, summing to 49 s.", "r²SCAN single point with band energies (4 atoms, 480 k-points, bands at 914 k-points): 14 s on 16 vCPUs (AMD EPYC).", "BoltzTraP2, band interpolation and Boltzmann transport, 3 runs (4 atoms, 4 bands): from 3 s (136 irreducible k-points) to 4 s (914 irreducible k-points) on 4 vCPUs (AMD EPYC), summing to 10 s.", "Together these used 7.7 vCPU-minutes."]}}